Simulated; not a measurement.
{"formula": "Pd2HfSn", "space_group": "Pmmn", "property": "electric field gradients and quadrupole couplings", "method": {"name": "r²SCAN", "program": "our DFT code", "known_error": "In our tests on 74 crystals, 83 quadrupole couplings of various elements lay typically 10% from the measured ones, and within 25% four times in five, though small ones can be far off."}, "notes": ["The gradients are for atoms at rest. Vzz is the tensor's principal value of largest size. A coupling is the size of eQVzz/h, for the isotope's tabulated quadrupole moment Q (Stone, IAEA, INDC(NDS)-0833, 2021).", "Spin–orbit coupling is left out, which can move the gradients at and beside Hf and Sn. In our tests it moved some heavy elements' by next to nothing, and Bi's in Bi₂Se₃ by over half.", "The gradient at Pd is what is left of large parts that cancel. In our repeats of gradients over 0.3 × 10²¹ V/m² that passed our other checks, our DFT code's and VASP's sizes differed by over a quarter at 3 of 36 sites of Pd and 12 of 55 of Pt."], "caution": "Some of these results are doubtful; see the notes after them.", "values": {"sites": {"Pd": {"Vzz_1e21_V_per_m2": 2.15, "asymmetry": 0.74, "isotope": "105Pd", "quadrupole_coupling_size_MHz": 34.3, "highest_NQR_line_MHz": 9.47}, "Hf": {"Vzz_1e21_V_per_m2": -7.06, "asymmetry": 0.37, "Vzz_axis": "along b (towards a neighbouring Sn)", "isotope": "177Hf", "quadrupole_coupling_size_MHz": 575, "highest_NQR_line_MHz": 122}, "Sn": {"Vzz_1e21_V_per_m2": -11.2, "asymmetry": 0.04}}}, "structure": {"origin_choice": 2, "cell": {"a": 4.782, "b": 6.107, "c": 4.831}, "sites": [["Pd", "4e", 0.25, 0.0011, 0.2061], ["Hf", "2a", 0.25, 0.25, 0.7233], ["Sn", "2b", 0.25, 0.75, 0.719]], "relaxed_in": "r²SCAN", "starting_structure": "a calculated one from the Alexandria database"}, "ground_state": {"method": "r²SCAN", "program": "our DFT code", "energy_above_hull_meV_per_atom": 53, "magnetic_order": "none"}, "notes_on_the_results": {"notes": ["At Pd and Sn, a coarser mesh of k-points may change the gradient by up to a quarter, or by 0.04 × 10²¹ V/m² where it is small."]}, "run_times": {"this_property": ["Our DFT code, r²SCAN single point with electric field gradients, 2 runs (8 atoms): 15 s (1,386 k-points) and 24 s (2,860 k-points) on 16 vCPUs (AMD EPYC)."]}}